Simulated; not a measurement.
{"formula": "Y2Pd5Cu", "space_group": "Pbam", "property": "relaxed structure and formation energy", "method": {"name": "r²SCAN", "program": "dft", "known_error": "On alloys and other crystals with few anions or none in our tests, it missed measured formation enthalpies by 0.05 eV per atom and volumes by 1.5% on average. Its competing phases and elements may have used any of our builds. Put on one zero, their energies agreed within 0.13 meV per atom in nine of ten, but about one magnetic run in fifty ended in another state."}, "notes": ["A learned potential took the relaxation's first steps, and DFT finished it. No distortion of lower symmetry was looked for, except any that an order of spins or orbitals brings, so the crystal may be unstable against one.", "The hull is built from a list of measured and predicted phases of these elements, in the same method. Most of those were relaxed by a learned potential and then loosely by DFT, which in a few left the potential's cell as it was.", "In our tests the cohesive energies of 22 transition metals missed by 0.4 eV per atom on average, and a compound carries its elements' errors in proportion.", "The states at the Fermi level are averaged over about 0.1 eV.", "A label such as Pd1 counts that element's sites, in the structure's order.", "The formation energy is relative to hcp Y (ferromagnetic in r²SCAN, unlike the real metal; the moments lower that metal by about 40 meV per Y atom), fcc Pd (ferromagnetic in r²SCAN, unlike the real metal; the moments lower that metal by about 10 meV per Pd atom) and fcc Cu.", "Our list of phases has no other structure of this formula, so none was compared."], "values": {"formation_energy_eV_per_atom": -0.807, "energy_above_hull_meV_per_atom": 0, "cohesive_energy_eV_per_atom": 4.89, "band_gap_eV": 0.0, "states_at_fermi_level_per_eV_per_atom": 0.17, "unenhanced_sommerfeld_coefficient_mJ_per_K2_per_mol_of_atoms": 0.41, "density_g_per_cm3": 9.53, "volume_Å3_per_atom": 16.84, "magnetic_order": "none", "dimensions_of_bonding": 3, "is_polar": false, "nearest_neighbours_Å": {"Pd–Cu": 2.78, "Y–Pd": 2.83}, "neighbours": {"Y": "10 Pd at 2.83 to 2.89 Å and 2 Cu at 2.96 Å [cuboctahedron]", "Pd1": "4 Y at 2.86 Å, 2 Cu at 2.87 Å and 6 Pd (2 at 2.90 and 4 at 2.91 Å) [cuboctahedron]", "Pd2": "2 Cu at 2.78 Å, 4 Y (1 at 2.83, 1 at 2.85 and 2 at 2.89 Å) and 6 Pd (2 at 2.90, 2 at 2.91 and 2 at 2.96 Å) [cuboctahedron]", "Pd3": "1 Cu at 2.82 Å, 4 Y (2 at 2.84 and 2 at 2.88 Å) and 7 Pd (2 at 2.87, 3 at 2.90 and 2 at 2.96 Å) [cuboctahedron]", "Cu": "8 Pd (4 at 2.78, 2 at 2.82 and 2 at 2.87 Å) and 4 Y at 2.96 Å [cuboctahedron]"}, "shortest_distances_of_other_pairs_Å": {"Y–Y": 3.97}, "lowest_mixture_of_other_formulas": [{"formula": "YPd3", "space_group": "Pm-3m", "share_of_atoms": 0.688, "formation_energy_eV_per_atom": -0.883, "structure_is_from": "the Materials Project"}, {"formula": "YPdCu4", "space_group": "F-43m", "share_of_atoms": 0.188, "formation_energy_eV_per_atom": -0.35, "structure_is_by_analogy": true}, {"formula": "Y3Pd5", "space_group": "Cmcm", "share_of_atoms": 0.125, "formation_energy_eV_per_atom": -0.93, "structure_is_from": "Alexandria"}], "energy_above_that_mixture_meV_per_atom": -18}, "structure": {"cell": {"a": 5.731, "b": 11.427, "c": 4.114}, "sites": [["Y", "4g", 0.231, 0.1292, 0], ["Pd", "2b", 0, 0, 0.5], ["Pd", "4g", 0.2279, 0.3822, 0], ["Pd", "4h", 0.0191, 0.7464, 0.5], ["Cu", "2d", 0, 0.5, 0.5]], "relaxed_in": "r²SCAN", "before_relaxation": {"source": "a guess, made by putting other elements into another crystal's structure, and relaxing or resizing it with learned potentials", "space_group": "Pbam", "cell": {"a": 5.747, "b": 11.459, "c": 4.11}, "sites": [["Y", "4g", 0.2326, 0.1293, 0], ["Pd", "2b", 0, 0, 0.5], ["Pd", "4g", 0.2287, 0.383, 0], ["Pd", "4h", 0.0164, 0.7455, 0.5], ["Cu", "2d", 0, 0.5, 0.5]]}}, "notes_on_the_results": {"notes": ["The relaxed crystal is itself among the listed phases, one built by analogy with a form of Y₂Pd₅Au.", "No lower state came from starting with parallel spins.", "Its electrons could fill whole bands, but these overlap the next by at least 1.99 eV."]}, "run_times": {"relaxation_and_ground_state": ["The learned potential PET-MAD, first guess at the structure, which DFT may not use (16 atoms): 13 s on 4 vCPUs (AMD EPYC).", "r²SCAN single point, 2 runs (16 atoms): 24 s (32 k-points, spin-polarised) and 30 s (150 k-points, light settings) on 4 vCPUs (Intel Xeon).", "r²SCAN single point, 3 runs (16 atoms): from 11 s (150 k-points, spin-polarised, light settings) to 13 s (324 k-points) on 16 vCPUs (AMD EPYC), summing to 36 s.", "r²SCAN relaxation (16 atoms, 140 k-points, 5 steps): 26 s on 16 vCPUs (Intel Xeon).", "r²SCAN single point with band energies (16 atoms, 180 k-points, bands at 156 k-points): 29 s on 16 vCPUs (AMD EPYC).", "Together these used 29 vCPU-minutes."]}}